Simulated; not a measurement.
{"formula": "Ta2Fe3Pt4", "space_group": "C2/m", "property": "orbital make-up of the electronic states", "method": {"name": "r²SCAN, with Löwdin's projections of the states", "program": "our DFT code", "known_error": "In our tests on 61 crystals, our DFT code and VASP agreed within 0.05 eV on a centre and 1 point on a share nine times in ten, but another choice of orbitals often changes a share by 10 to 60% of itself, and typically moves a centre by 0.1 eV, or by 0.3 for an early metal's d and 0.7 for a metal's p."}, "notes": ["Our DFT code projects the states on free atoms' orbitals, made orthogonal by Löwdin's method, and our own script averages over energy, so counts and shares are approximate.", "A shell's centre is the mean energy of the middle 80% of its filled states, over all its element's atoms, and its marks are the means around their 10% and 90% points. Its count includes its share of the bonds, so a formally empty shell has one too.", "Energies are from the Fermi level, and states are counted down to −12 eV, or −17 for Ta 5d. A shell may have gaps between its marks, so its centre is a mean and needn't be a level. Weight in a distant band can pull a mark far out, and the centre too.", "Densities of states are of both spins, and are converged to about 5%, except beside narrow peaks and in dips. Those at the Fermi level are averaged over about 0.1 eV, so beside a steep edge they take in its tail.", "The rest of the states lies in shells that aren't named, such as most elements' outer s, or in no orbital, as between the atoms. Most metals' empty p shells aren't projected on, so their neighbours' counts and shares take in part of that weight.", "These states are calculated without spin–orbit coupling, which would split Pt 5d and Ta 5d.", "The remaining notes are on the crystal's structure and ground state.", "r²SCAN puts the magnetic metals Cr, Fe and Co too low in energy beside many of their compounds, so one that has been made can seem unstable, most of all where that element is among its competing phases.", "r²SCAN can give a metal moments that are too large, or that the real one lacks, and can choose the wrong order."], "values": {"filled_shells": {"Ta 5d": {"electrons_per_atom": 4.0, "centre_eV": -3.27, "lower_mark_eV": -6.3, "upper_mark_eV": -0.6}, "Fe 3d": {"electrons_per_atom": 6.6, "centre_eV": -3.02, "lower_mark_eV": -5.3, "upper_mark_eV": -0.8}, "Pt 5d": {"electrons_per_atom": 8.9, "centre_eV": -4.3, "lower_mark_eV": -6.3, "upper_mark_eV": -1.9}}, "states_at_the_fermi_level_per_eV_per_atom": 0.52, "mean_states_per_eV_per_atom_in_ranges_from_the_fermi_level": {"−1.5 to 0 eV": 0.69, "−0.3 to 0 eV": 0.56, "0 to 0.3 eV": 0.54, "0 to 1.5 eV": 0.74}, "shares_at_the_fermi_level_percent": {"Fe 3d": 43, "Ta 5d": 26, "Pt 5d": 19, "the rest": 12}, "states_at_the_fermi_level_per_eV_per_atom_of_its_element": {"Ta 5d": 0.62, "Fe 3d": 0.67, "Pt 5d": 0.22}}, "structure": {"cell": {"a": 8.802, "b": 3.84, "c": 8.256, "beta": 108.52}, "sites": [["Ta", "4i", 0.3324, 0, 0.7769], ["Fe", "2a", 0, 0, 0], ["Fe", "4i", 0.3366, 0, 0.4477], ["Pt", "4i", 0.0072, 0, 0.3356], ["Pt", "4i", 0.3336, 0, 0.1123]], "relaxed_in": "r²SCAN", "starting_structure": "a calculated one from the Alexandria database"}, "ground_state": {"method": "r²SCAN", "program": "our DFT code", "energy_above_hull_meV_per_atom": 68, "magnetic_order": "ferromagnetic"}, "notes_on_the_results": {"notes": ["Within 1.5 eV of the Fermi level the density of states, per eV and atom and averaged over about 0.1 eV, is highest (1.02) at +0.95 eV. Within 1.5 eV of the Fermi level it is lowest (0.52) at +0.05 eV."]}, "run_times": {"this_property": ["Our DFT code, r²SCAN single point with density of states (9 atoms, 11×11×11 k-mesh, 20×20×20 k-mesh for the density of states, spin-polarised): 5.0 min on 16 vCPUs (AMD EPYC)."]}}